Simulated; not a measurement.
{"formula": "TlMgIn2Br5", "space_group": "Cmc2_1", "property": "relaxed structure and formation energy", "method": {"name": "r²SCAN+rVV10", "program": "our DFT code"}, "notes": ["A learned potential took the relaxation's first steps, and DFT finished it. No distortion of lower symmetry was looked for, except any that an order of spins or orbitals brings, so the crystal may be unstable against one.", "The values with spin–orbit coupling rest on a further run, with no atom moved. All the others leave it out. In our tests on six compounds, our DFT code and VASP differed by 0.01 eV per atom on average in the coupling's effect on the formation energy.", "The hull is built from a list of measured and predicted phases of these elements, in the same method. Most of those were relaxed by a learned potential and then loosely by DFT, which in a few left the potential's cell as it was.", "Without spin–orbit coupling, which lowers free atoms of Tl, Pb, Bi and Po, the cohesive energy is too high.", "A label such as In1 counts that element's sites, in the structure's order.", "Our list of phases has no other structure of this formula, so none was compared.", "Without spin–orbit coupling, the gap in r²SCAN+rVV10 of a halide of Tl or Pb is typically about 10% too narrow.", "With spin–orbit coupling a gap in r²SCAN+rVV10 is usually too narrow, so it needn't be nearer the real one than the gap without."], "caution": "Some of these results are doubtful; see the notes after them.", "structure": {"cell": {"a": 3.931, "b": 19.591, "c": 15.526}, "sites": [["Tl", "4a", 0, 0.0827, 0], ["Mg", "4a", 0, 0.2208, 0.4401], ["In", "4a", 0, 0.3819, 0.1641], ["In", "4a", 0, 0.4682, 0.8509], ["Br", "4a", 0, -0.0234, 0.7079], ["Br", "4a", 0, 0.0979, 0.5119], ["Br", "4a", 0, 0.2414, 0.0529], ["Br", "4a", 0, 0.3185, 0.8306], ["Br", "4a", 0, 0.3432, 0.3742]], "relaxed_in": "r²SCAN+rVV10", "before_relaxation": {"source": "a calculated one from the Alexandria database", "space_group": "Cmc2_1", "cell": {"a": 4.122, "b": 18.692, "c": 17.391}, "sites": [["Tl", "4a", 0, 0.0603, 0], ["Mg", "4a", 0, 0.2479, 0.4046], ["In", "4a", 0, 0.3514, 0.1821], ["In", "4a", 0, 0.436, 0.7948], ["Br", "4a", 0, 0.0281, 0.671], ["Br", "4a", 0, 0.106, 0.4255], ["Br", "4a", 0, 0.2349, 0.0065], ["Br", "4a", 0, 0.2652, 0.7972], ["Br", "4a", 0, 0.3909, 0.3707]]}}, "values": {"formation_energy_eV_per_atom": -1.038, "energy_above_hull_meV_per_atom": 82, "cohesive_energy_eV_per_atom": 2.91, "band_gap_eV": 2.12, "gap_is_direct": false, "least_direct_gap_eV": 2.26, "density_g_per_cm3": 4.77, "volume_Å3_per_atom": 33.21, "magnetic_order": "none", "formation_energy_with_spin_orbit_eV_per_atom": -1.015, "band_gap_with_spin_orbit_eV": 1.92, "least_direct_gap_with_spin_orbit_eV": 2.07, "dimensions_of_bonding": 3, "is_polar": true, "nearest_neighbours_Å": {"Mg–Br": 2.61, "In–Br": 2.95, "Tl–Br": 3.13}, "neighbours": {"Tl": "5 Br at 3.13 to 3.54 Å", "Mg": "6 Br at 2.61 to 2.73 Å [MgBr₆ octahedron]", "In1": "6 Br at 3.10 to 3.47 Å [distorted InBr₆ trigonal prism]", "In2": "5 Br (1 at 2.95, 2 at 2.97 and 2 at 3.43 Å) [1 more Br at 3.71 Å]", "Br1": "4 In (2 at 2.97 and 2 at 3.47 Å, the nearest two 83° apart) and 1 Tl at 3.43 Å", "Br2": "1 Mg at 2.65 Å, 4 In (2 at 3.10 and 2 at 3.43 Å) and 1 Tl at 3.54 Å", "Br3": "2 Mg at 2.73 Å (92° apart), 1 Tl at 3.22 Å and 1 In at 3.25 Å", "Br4": "2 Mg at 2.71 Å and 1 In at 2.95 Å", "Br5": "1 Mg at 2.61 Å, 2 Tl at 3.13 Å and 1 In at 3.35 Å"}, "shortest_distances_of_other_pairs_Å": {"Tl–In": 3.78, "Tl–Tl": 3.93, "Mg–Mg": 3.93, "In–In": 3.93}, "lowest_mixture_of_other_formulas": [{"formula": "TlMgBr3", "space_group": "Pnma", "share_of_atoms": 0.556, "formation_energy_eV_per_atom": -1.424, "structure_is_by_analogy": true}, {"formula": "InBr", "space_group": "Cmcm", "share_of_atoms": 0.444, "formation_energy_eV_per_atom": -0.741, "structure_is_from": "the Materials Project"}], "energy_above_that_mixture_meV_per_atom": 82}, "notes_on_the_results": {"notes": ["The crystal's relaxation moved far from the starting structure.", "Through its 5 Br, Tl shares edges with 2 Mg and 2 In, and corners with 2 Tl (Tl–Br–Tl 78°), 1 Mg and 7 In. Through its 6 Br, Mg shares edges with 2 Tl, 2 Mg and 4 In, and corners with 1 Tl and 1 In. Through its 6 Br, In1 shares edges with 2 Tl, 2 Mg and 4 In, and corners with 3 Tl, 1 Mg and 4 In (In–Br–In 124 to 165°). Through its 5 Br, In2 shares edges with 2 Mg and 4 In, and corners with 4 Tl and 4 In (In–Br–In 124 to 165°).", "The formation energy is relative to hcp Tl, hcp Mg, fcc In and solid Br₂.", "No moments survive from a start with parallel spins.", "The band gap is indirect, from a point near k = (0.13, 1, 0.33) to the zone-boundary point k = (0.5, 0.5, 0). The least direct gap lies at the zone-boundary point k = (0.5, 0.5, 0). Here k is in the reciprocal axes of the conventional cell."], "on_the_method": {"known_error": "On compounds with a large volume per atom in our tests, it missed measured formation enthalpies by 0.06 eV per atom and volumes by 1.7% on average. Its competing phases and elements may have used any of our builds. Put on one zero, their energies agreed within 0.13 meV per atom in nine of ten, but about one magnetic run in fifty ended in another state."}}, "run_times": {"relaxation_and_ground_state": ["The learned potential PET-MAD, first guess at the structure, which DFT may not use (18 atoms): 15 s on 4 vCPUs (AMD EPYC).", "Our DFT code, r²SCAN+rVV10 single point, 2 runs (18 atoms): 22 s (10 k-points) and 39 s (20 k-points, spin-polarised) on 4 vCPUs (Intel Xeon).", "Our DFT code, r²SCAN+rVV10 relaxation, 3 runs (18 atoms): from 9 s (20 k-points, 2 steps) to 47 s (20 k-points, 17 steps) on 16 vCPUs (Intel Xeon), summing to 91 s.", "Our DFT code, r²SCAN+rVV10 single point with band energies, 3 runs (18 atoms, 20 k-points): from 18 s (bands at 35 k-points) to 24 s (bands at 52 k-points) on 16 vCPUs (Intel Xeon), summing to 66 s.", "Our DFT code, r²SCAN+rVV10+SOC single point with band energies, 2 runs (18 atoms, 10 k-points): 23 s (bands at 13 k-points) and 47 s (with a search for the band edges over many further k-points) on 16 vCPUs (Intel Xeon).", "Together these used 66 vCPU-minutes."]}}